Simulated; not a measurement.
{"formula": "HfZr2Si2", "space_group": "P4/mbm", "property": "surface energy and work function", "of": {"face": "(2 0 1)", "termination": "Si, with Zr at 0.24 Å beneath it as cut"}, "method": {"name": "r²SCAN on a slab", "program": "dft", "known_error": "In our r²SCAN tests, work functions were 0.2 eV too low on average and up to 0.7 (37 faces of 16 crystals), and five elements' mean surface energies within 21% of measurement; compounds' are untested."}, "notes": ["The surface stress is rough: in our test on one face of a metal, it went from 0.8 to 1.9 N/m with the mesh and the thickness.", "The cut breaks 16.6 Zr–Si (2.75 to 2.82 Å), 11.1 Hf–Zr (3.20 Å), 8.3 Zr–Zr (3.45 to 3.69 Å), 5.5 Hf–Si (2.80 Å) and 2.8 Hf–Hf (3.71 Å) bonds per nm², for the two new faces together.", "The slab is bare and stoichiometric. A learned potential (PET-OMat) chose its cut and starting positions, from which r²SCAN relaxed it. A reconstruction may have been missed, and no other thickness was tried.", "The values leave out spin–orbit coupling."], "structure": {"cell": {"a": 7.056, "c": 3.712}, "sites": [["Hf", "2a", 0, 0, 0], ["Zr", "4h", 0.1731, 0.6731, 0.5], ["Si", "4g", 0.3767, 0.8767, 0]], "relaxed_in": "r²SCAN", "starting_structure": "a calculated one from the Open Quantum Materials Database", "slab": {"atoms": 40, "thickness_A": 10.2, "surface_cell": {"a": 7.06, "b": 10.24, "gamma": 90.0}}}, "values": {"surface_energy_J_per_m2": 2.03, "work_function_eV": 4.08, "tensile_surface_stress_averaged_over_directions_N_per_m": 1.6, "outer_atoms_move_out_from_slab_middle_A": {"Si": 0.0}}, "ground_state": {"method": "r²SCAN", "program": "dft", "energy_above_hull_meV_per_atom": 0, "magnetic_order": "none"}, "run_times": {"this_property": ["The learned potential PET-OMat, first guess at the structure, which DFT may not use (10 atoms): 18 s on 4 vCPUs (AMD EPYC).", "The learned potential PET-OMat, screening and relaxations of candidate slabs, 4 runs (at most 112 atoms): from 42 s (1 face) to 1.9 min (11 faces) on 16 vCPUs (AMD EPYC), summing to 4.9 min.", "r²SCAN relaxation in a fixed cell, 6 runs (cell with vacuum): from 48 s (30 atoms, 40 k-points, 5 steps) to 94 s (60 atoms, 20 k-points, 5 steps) on 16 vCPUs (Intel Xeon), summing to 6.8 min.", "r²SCAN single point, 11 runs: from 22 s (10 atoms, 1,200 k-points) to 1.8 min (60 atoms, 48 k-points, cell with vacuum) on 16 vCPUs (Intel Xeon), summing to 11 min.", "Together these used 6.1 vCPU-hours.", "These runs were for 6 cuts of its faces together."]}}